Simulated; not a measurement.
{"formula": "C13H16N2O4", "space_group": "P-1", "property": "Bader charges", "method": {"name": "r²SCAN+rVV10, with Bader's analysis of the density", "program": "our DFT code", "known_error": "In our tests on over 100 crystals, our DFT code's and VASP's mean charges of an element differed by 0.01 e in the median, and by about 0.3 e at most, in perchlorates, where our DFT code's match a calculation with all the electrons."}, "notes": ["Sites are numbered by element in the order of the structure's list, and are given only where an element's atoms differ by 0.05 e or more.", "A Bader charge is not an oxidation state: in a salt it's usually smaller, and in an alloy it also counts how the atoms share the space.", "Our own script averages the atoms' charges, and gives any maximum of the density on a bond between two like atoms of a non-metal or metalloid to those atoms.", "The remaining notes are on the crystal's structure and ground state.", "In a crystal of molecules, the gap in r²SCAN+rVV10 was typically 35 to 45% narrower than by G₀W₀ in our tests."], "caution": "The crystal's structure or ground state is in some doubt; see the notes after the results.", "structure": {"cell": {"a": 6.83, "b": 7.776, "c": 12.64, "alpha": 108.52, "beta": 105.63, "gamma": 91.51}, "sites": [["C", "2i", -0.0097, 0.1633, 0.1353], ["C", "2i", 0.0804, 0.2772, 0.7068], ["C", "2i", 0.1005, 0.7952, 0.2713], ["C", "2i", 0.1475, 0.7161, 0.1665], ["C", "2i", 0.1668, 0.2996, 0.2175], ["C", "2i", 0.2358, 0.9404, 0.3596], ["C", "2i", 0.3065, 0.5183, 0.397], ["C", "2i", 0.3249, 0.7782, 0.1502], ["C", "2i", 0.3423, 0.3326, 0.1854], ["C", "2i", 0.3656, 0.2293, 0.0688], ["C", "2i", 0.4131, 0.0041, 0.3441], ["C", "2i", 0.4606, 0.9231, 0.2391], ["C", "2i", 0.4766, 0.5553, 0.3647], ["H", "2i", 0.0332, 0.6988, 0.6253], ["H", "2i", 0.0241, 0.0245, 0.1295], ["H", "2i", 0.0439, 0.8286, 0.9523], ["H", "2i", 0.0501, 0.7879, 0.532], ["H", "2i", 0.0446, 0.6021, 0.0987], ["H", "2i", 0.1448, 0.814, 0.8345], ["H", "2i", 0.2002, 1.0015, 0.4411], ["H", "2i", 0.2648, 0.2687, -0.0009], ["H", "2i", 0.3172, 0.4594, 0.7732], ["H", "2i", 0.2893, 0.5922, 0.4819], ["H", "2i", 0.2781, 0.9257, 0.708], ["H", "2i", 0.3647, 0.7134, 0.0706], ["H", "2i", 0.3282, 0.0824, 0.0467], ["H", "2i", 0.3985, 0.3389, 0.5789], ["H", "2i", 0.523, 0.2556, 0.069], ["H", "2i", 0.5183, 0.1158, 0.4126], ["O", "2i", 0.1136, 0.2227, 0.6112], ["O", "2i", 0.131, 0.7634, 0.601], ["O", "2i", 0.202, 0.4087, 0.7974], ["O", "2i", 0.3698, 1.0214, 0.7801], ["N", "2i", 0.1531, 0.391, 0.3236], ["N", "2i", 0.4941, 0.4612, 0.26]], "relaxed_in": "r²SCAN+rVV10", "starting_structure": "a measured one from the Crystallography Open Database"}, "values": {"mean_charges_e": {"C": 0.33, "H": 0.21, "O": -1.25, "N": -1.31}, "charges_of_unlike_sites_e": {"C1": -0.02, "C2": 1.65, "C3": -0.01, "C4": -0.04, "C5": 0.58, "C6": -0.04, "C7": 0.54, "C8": -0.03, "C9": 0.57, "C10": -0.01, "C11": -0.03, "C12": 0.61, "C13": 0.54, "H1": 0.63, "H2": 0.06, "H3": 0.03, "H4": 0.63, "H5": 0.06, "H6": 0.05, "H7": 0.09, "H8": 0.05, "H9": 0.63, "H10": 0.12, "H11": 0.65, "H12": 0.06, "H13": 0.05, "H14": 0.12, "H15": 0.04, "H16": 0.06}, "mean_basin_volumes_Å3": {"C": 9.2, "H": 5.2, "O": 17.6, "N": 14.5}}, "ground_state": {"method": "r²SCAN+rVV10", "program": "our DFT code", "energy_above_hull_meV_per_atom": 156, "magnetic_order": "none"}, "notes_on_the_results": {"notes": ["The remaining notes are on the crystal's structure and ground state.", "The crystal's relaxation moved far from the starting structure.", "Its volume ends 14% smaller than in the measured structure from which it began. The calculation leaves out thermal and zero-point expansion."]}, "run_times": {"this_property": ["Our DFT code, r²SCAN+rVV10 single point with Bader charges (70 atoms, 72 k-points): 49 s on 16 vCPUs (Intel Xeon)."]}}